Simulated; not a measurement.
{"formula": "InAl3P4", "space_group": "P-43m", "property": "a dopant's or impurity's charge states, levels and formation energy", "of": {"defect": "Ge on P's site"}, "series": ["Guests on P's site in InAl3P4 (P-43m)", "Ge on P's site in different crystals"], "results": {"r²SCAN": {"method": {"name": "r²SCAN supercell at one k-point, searched from several starting structures in PBEsol, corrected for its size, and set against HSE06's band edges, with the energies of the states that are stable or nearly so from a larger supercell of 96 atoms", "program": "VASP 6.6.1 for the supercells and the alignment of the band edges, and our DFT code for the host's permittivities, gap in HSE06 and competing phases, with our own scripts for the search, the relaxations and the size correction", "known_error": "As it's run here, 23 levels of single acceptors were 0.20 eV from measured ones on average, or 48% of their mean depth, and mostly too deep. It gave no value for 1 more, which may be the harder ones. The tests of the method as it's run here weren't blind: the calculation, and our rules for which values count, were refined after results on those cases had been seen, though nothing was fitted to them. With earlier builds and no larger supercell, a blind test missed our pass mark on 15 acceptors, whose depths were 0.20 eV from measured ones on average (75% of the mean depth), and mostly too large. Formation energies were checked only for 8 interstitial 3d metals in Si, and were 0.43 eV (16%) from measured ones on average, and mostly too low.", "formation_energies": "They are VASP's, all lowered by 0.02 eV, which is our DFT code's difference from it on single points at a charge of −1, each with its own elements. That is because VASP's PAW files here are lighter."}, "values": {"host_band_gap_in_HSE06_eV": 2.4, "stable_charges": [1, 0, -1], "transition_levels": [{"charges": "+1/0", "above_valence_band_eV": 0.28, "below_conduction_band_eV": 2.12}, {"charges": "0/-1", "above_valence_band_eV": 0.85, "below_conduction_band_eV": 1.55}], "formation_energy_with_fermi_level_at_valence_band_top_eV": {"+2": 1.5, "+1": 1.41, "0": 1.69, "-1": 2.54}, "formation_energy_with_fermi_level_in_mid_gap_eV": 1.34, "growth_for_these_energies": {"favours_the_defect": "most", "chemical_potentials_from_elements_at_0_K_eV": {"Ge": 0.0, "P": -0.76}, "in_equilibrium_with": ["the phases into which the crystal would decompose, in its place", "elemental Ge", "elemental In", "solid InP from the Materials Project"]}, "unpaired_electrons": {"+1": null, "0": 1, "-1": 0}, "capture_of_a_carrier": {"charge_before": 0, "captures": "electron", "zero_phonon_line_eV": 1.55, "relaxation_energy_eV": 0.27, "mean_phonon_energy_meV": 33, "huang_rhys_factor": 8.0, "classical_barrier_to_nonradiative_capture_eV": 1.55, "emission_peak_if_radiative_eV": 1.28, "emission_width_at_300_K_eV": 0.29}}, "bader_charges": {"method": "Bader's partition of r²SCAN's density in our DFT code, on VASP's structures and spins, in units of e. They are usually much smaller than formal charges.", "by_the_cell's_charge": {"+1": {"guest": -1.48, "atom_that_it_replaces": -1.89, "nearest_neighbours": [{"element": "In", "count": 1, "mean_charge": 0.88, "in_the_perfect_crystal": 0.95}, {"element": "Al", "count": 3, "mean_charge": 2.14, "in_the_perfect_crystal": 2.2}]}, "0": {"guest": -1.69, "atom_that_it_replaces": -1.89, "nearest_neighbours": [{"element": "In", "count": 1, "mean_charge": 0.83, "in_the_perfect_crystal": 0.95}, {"element": "Al", "count": 3, "mean_charge": 2.13, "in_the_perfect_crystal": 2.2}]}, "−1": {"guest": -1.91, "atom_that_it_replaces": -1.89, "nearest_neighbours": [{"element": "In", "count": 1, "mean_charge": 0.76, "in_the_perfect_crystal": 0.95}, {"element": "Al", "count": 3, "mean_charge": 2.12, "in_the_perfect_crystal": 2.2}]}}}, "second_code": {"method": "Our DFT code repeated the stable states in r²SCAN as single points on VASP's structures and spins, with its own PAW files and its own energies of the elements. It then searched each for a lower electronic state, with the spin free and the atoms held. The structures, the band edges, any change in a larger supercell and any hydrogen-like estimate are taken from the first calculation, so those aren't checked.", "levels_above_valence_band": {"(+1/0)": {"VASP_eV": 0.28, "dft_eV": 0.28, "difference_as_percent_of_the_gap": -0.2}, "(0/−1)": {"VASP_eV": 0.85, "dft_eV": 0.84, "difference_as_percent_of_the_gap": -0.6}}, "formation_energy_from_the_elements_in_mid_gap": {"VASP_eV": 2.12, "dft_eV": 2.1, "difference_as_percent": -0.8}, "search_by_charge": {"+1": "It found no state more than 0.05 eV lower.", "0": "It found no state more than 0.05 eV lower.", "−1": "It found no state more than 0.05 eV lower."}}, "g0w0": {"method": "Our DFT code ran G₀W₀ from r²SCAN, without spin–orbit coupling, on the host's own cell, with a k-mesh of 3×3×3, and on the defect's closed shells, with the supercell's 48 sites and one k-point. A closed shell's quasiparticle gives the level with the atoms held, and our own code corrects that for the cell's size, taking its charge as a point. VASP's energy of the relaxation that follows is added where an electron leaves, and subtracted where one arrives. A level that takes several electrons at once is the mean of its steps. These levels weren't converged in the cell's size or checked against measurements, and a d or f level can depend strongly on the functional from which G₀W₀ starts.", "host's_gap_eV": 2.68, "levels": {"(+1/0)": {"r²SCAN's_level_as_percent_of_HSE06's_gap": 12, "G₀W₀'s_level_above_its_valence_band_eV": 0.43, "as_percent_of_its_gap": 16, "steps": [{"from_charge": 1, "to_charge": 0, "G₀W₀'s_level_with_the_atoms_held_eV": 0.72, "r²SCAN's_relaxation_energy_eV": 0.3, "change_in_a_larger_supercell_eV": 0.01}]}, "(0/−1)": {"r²SCAN's_level_as_percent_of_HSE06's_gap": 35, "G₀W₀'s_level_above_its_valence_band_eV": 0.9, "as_percent_of_its_gap": 33, "steps": [{"from_charge": -1, "to_charge": 0, "G₀W₀'s_level_with_the_atoms_held_eV": 0.65, "r²SCAN's_relaxation_energy_eV": 0.24, "change_in_a_larger_supercell_eV": 0.01}]}}}}, "HSE06": {"method": {"name": "HSE06 supercell at one k-point, with the atoms relaxed from where r²SCAN left them after a search in PBEsol, and corrected for its size, with r²SCAN's changes of energy in a larger supercell of 96 atoms", "program": "Our DFT code, after the semilocal runs in VASP 6.6.1, with our own scripts for the search, the relaxations and the size correction", "known_error": "As it's run here, 22 levels of single acceptors were 0.12 eV from measured ones on average, or 29% of their mean depth. It gave no value for 2 more, which may be the harder ones. The tests of the method as it's run here weren't blind: the calculation, and our rules for which values count, were refined after results on those cases had been seen, though nothing was fitted to them."}, "values": {"host_band_gap_eV": 2.4, "stable_charges": [1, 0, -1], "transition_levels": [{"charges": "+1/0", "above_valence_band_eV": 0.28, "below_conduction_band_eV": 2.12}, {"charges": "0/-1", "above_valence_band_eV": 0.77, "below_conduction_band_eV": 1.63}], "capture_of_a_carrier": {"charge_before": 0, "captures": "electron", "zero_phonon_line_eV": 1.63, "relaxation_energy_eV": 0.34, "mean_phonon_energy_meV": 31, "huang_rhys_factor": 10.9, "classical_barrier_to_nonradiative_capture_eV": 1.24, "emission_peak_if_radiative_eV": 1.29, "emission_width_at_300_K_eV": 0.33}}}, "DD-RSH-CAM": {"method": {"name": "DD-RSH-CAM supercell at one k-point, with the atoms relaxed from where r²SCAN left them after a search in PBEsol, and corrected for its size, with r²SCAN's changes of energy in a larger supercell of 96 atoms", "program": "Our DFT code, after the semilocal runs in VASP 6.6.1, with our own scripts for the search, the relaxations and the size correction", "known_error": "As it's run here, 20 levels of single acceptors were 0.53 eV from measured ones on average, or 122% of their mean depth, and mostly too deep. We count that as a miss. It gave no value for 4 more, which may be the harder ones. The tests of the method as it's run here weren't blind: the calculation, and our rules for which values count, were refined after results on those cases had been seen, though nothing was fitted to them."}, "values": {"host_band_gap_eV": 2.55, "stable_charges": [1, 0, -1], "transition_levels": [{"charges": "+1/0", "above_valence_band_eV": 0.39, "below_conduction_band_eV": 2.16}, {"charges": "0/-1", "above_valence_band_eV": 0.89, "below_conduction_band_eV": 1.66}], "capture_of_a_carrier": {"charge_before": 0, "captures": "electron", "zero_phonon_line_eV": 1.66, "relaxation_energy_eV": 0.33, "mean_phonon_energy_meV": 31, "huang_rhys_factor": 10.6, "classical_barrier_to_nonradiative_capture_eV": 1.33, "emission_peak_if_radiative_eV": 1.33, "emission_width_at_300_K_eV": 0.33}}}}, "formation_energy_from_the_elements_in_mid_gap": {"about": "The guest comes from its element at 0 K, and any atom that it replaces returns to its own, so no compound limits their chemical potentials. The Fermi level is in the middle of HSE06's gap, and each method has its own lowest charge there. The elements have r²SCAN's structures and magnetic orders in each method, but for weak moments and moves worth under 0.05 eV, and any change that r²SCAN found in a larger supercell is added in each. Unless it's noted otherwise, the r²SCAN and rev-vdW-DF2 values are VASP's, shifted by our DFT code's difference from it on single points in r²SCAN. The HSE06 value comes from the same code and supercells as its levels, with no dispersion forces. The rev-vdW-DF2 value comes from single points in VASP on r²SCAN's structures and spins, at each charge within 0.5 eV of the lowest in r²SCAN. HSE06's and rev-vdW-DF2's formation energies haven't been checked against measurements.", "r²SCAN": {"program": "VASP, shifted towards our DFT code", "charge": -1, "energy_eV": 2.1}, "HSE06": {"program": "our DFT code", "charge": -1, "energy_eV": 2.09, "by_charge_with_fermi_level_at_valence_band_top_eV": {"+1": 2.24, "0": 2.52, "−1": 3.29}}, "rev-vdW-DF2": {"program": "VASP, shifted towards our DFT code", "charge": -1, "energy_eV": 1.89}, "agreement": {"on_the_sign": "they agree", "spread_eV": 0.21, "spread_as_percent_of_the_mean_size": 10}}, "explaining_quantities": {"about": "These are for the first supercell, and the charges that came out stable, except those whose energy is only an estimate. Each functional relaxes from the last one's structure, and stops once it's predicted to gain under 8 meV more (16 in r²SCAN, after its first step), so distances may be a few hundredths of an Å off its own minimum, or still the last one's. One k-point can split bonds that should be equal, by as much as 6% for a soft centre in a narrow gap, and so a splitting of that size doesn't show a real distortion. A guest's move off its site may be false too. Orbitals are Kohn–Sham ones at the supercell's one k-point, which misses the band edges, and count from that functional's own valence-band top with no correction for the cell's charge, so they aren't transition levels. The nearest atoms needn't all be bonded.", "host_band_edges_on_r²SCAN's_structure_with_the_mean_potentials_aligned": {"r²SCAN": {"valence_band_top_eV": 0.0, "conduction_band_bottom_eV": 2.06}, "HSE06": {"valence_band_top_eV": -0.28, "conduction_band_bottom_eV": 2.12}}, "host_static_permittivity_in_r²SCAN_principal_values": [10.2, 10.2, 10.2], "r²SCAN": {"moments_and_shares": "within VASP's atomic spheres", "nearest_atoms_of_the_replaced_atom_Å": {"Al": [2.38, 2.38, 2.38], "In": [2.52]}, "by_charge": {"+1": {"is_settled": false, "nearest_atoms_Å": {"Al": [2.46, 2.46, 2.47], "In": [3.01]}, "guest_off_its_site_Å": 0.23, "largest_move_of_a_host_atom_Å": 0.27, "the_cell's_moment_μB": 0, "highest_filled_orbital": {"eV": -0.14, "percent_on_the_guest": 29}, "lowest_empty_orbital": {"eV": 0.4, "percent_on_the_guest": 36}}, "0": {"no_atom_moved_in_this_functional": true, "nearest_atoms_Å": {"Al": [2.44, 2.45, 2.45], "In": [2.68]}, "guest_off_its_site_Å": 0.1, "largest_move_of_a_host_atom_Å": 0.11, "the_cell's_moment_μB": 1, "moment_on_the_guest_μB": 0.21, "highest_filled_orbital": {"eV": -0.02, "percent_on_the_guest": 32}, "lowest_empty_orbital": {"eV": 0.58, "percent_on_the_guest": 33}}, "-1": {"no_atom_moved_in_this_functional": true, "nearest_atoms_Å": {"Al": [2.41, 2.42, 2.42], "In": [2.52]}, "guest_off_its_site_Å": 0.04, "largest_move_of_a_host_atom_Å": 0.05, "the_cell's_moment_μB": 0, "highest_filled_orbital": {"eV": 0.31, "percent_on_the_guest": 31}, "lowest_empty_orbital": {"eV": 2.51, "percent_on_the_guest": 1}}}}, "HSE06": {"moments_and_shares": "Hirshfeld's and Voronoi's, in our DFT code", "nearest_atoms_of_the_replaced_atom_Å": {"Al": [2.38, 2.38, 2.38], "In": [2.52]}, "by_charge": {"+1": {"nearest_atoms_Å": {"Al": [2.47, 2.47, 2.48], "In": [3.12]}, "guest_off_its_site_Å": 0.27, "largest_move_of_a_host_atom_Å": 0.34, "the_cell's_moment_μB": 0, "highest_filled_orbital": {"eV": -0.16, "percent_on_the_guest": 22}, "lowest_empty_orbital": {"eV": 0.92, "percent_on_the_guest": 34}}, "0": {"nearest_atoms_Å": {"Al": [2.44, 2.44, 2.46], "In": [2.73]}, "guest_off_its_site_Å": 0.11, "largest_move_of_a_host_atom_Å": 0.12, "the_cell's_moment_μB": 1, "moment_on_the_guest_μB": 0.34, "highest_filled_orbital": {"eV": 0.01, "percent_on_the_guest": 26}, "lowest_empty_orbital": {"eV": 1.04, "percent_on_the_guest": 31}}, "-1": {"nearest_atoms_Å": {"Al": [2.41, 2.41, 2.41], "In": [2.54]}, "guest_off_its_site_Å": 0.04, "largest_move_of_a_host_atom_Å": 0.04, "the_cell's_moment_μB": 0, "highest_filled_orbital": {"eV": 0.32, "percent_on_the_guest": 28}, "lowest_empty_orbital": {"eV": 2.87, "percent_on_the_guest": 1}}}}, "DD-RSH-CAM": {"moments_and_shares": "Hirshfeld's and Voronoi's, in our DFT code", "nearest_atoms_of_the_replaced_atom_Å": {"Al": [2.38, 2.38, 2.38], "In": [2.52]}, "by_charge": {"+1": {"nearest_atoms_Å": {"Al": [2.47, 2.47, 2.49], "In": [3.11]}, "guest_off_its_site_Å": 0.27, "largest_move_of_a_host_atom_Å": 0.32, "the_cell's_moment_μB": 0, "highest_filled_orbital": {"eV": -0.14, "percent_on_the_guest": 22}, "lowest_empty_orbital": {"eV": 1.11, "percent_on_the_guest": 34}}, "0": {"nearest_atoms_Å": {"Al": [2.45, 2.45, 2.46], "In": [2.73]}, "guest_off_its_site_Å": 0.11, "largest_move_of_a_host_atom_Å": 0.12, "the_cell's_moment_μB": 1, "moment_on_the_guest_μB": 0.34, "highest_filled_orbital": {"eV": 0.03, "percent_on_the_guest": 26}, "lowest_empty_orbital": {"eV": 1.24, "percent_on_the_guest": 31}}, "-1": {"nearest_atoms_Å": {"Al": [2.42, 2.42, 2.42], "In": [2.55]}, "guest_off_its_site_Å": 0.04, "largest_move_of_a_host_atom_Å": 0.05, "the_cell's_moment_μB": 0, "highest_filled_orbital": {"eV": 0.35, "percent_on_the_guest": 28}, "lowest_empty_orbital": {"eV": 3.03, "percent_on_the_guest": 1}}}}}, "structure": {"host": {"relaxed_in": "r²SCAN", "relaxed_by": "our DFT code", "cell": {"a": 5.579}, "sites": [["In", "1a", 0, 0, 0], ["Al", "3c", 0, 0.5, 0.5], ["P", "4e", 0.261, 0.261, 0.261]], "starting_structure": "an ordered model of a disordered alloy, made by putting other elements into a structure from the Materials Project or the Crystallography Open Database and relaxing it with the learned potential PET-OMat"}, "defect_in_r²SCAN": {"supercell_vectors_Å": [[-5.579, -5.579, 5.579], [-5.579, 5.579, 5.579], [-5.579, 0.0, -11.159]], "the_16_nearest_atoms_from_the_guest_by_charge_Å": {"+1, not settled": [["Al", 1.26, 1.28, -1.68], ["Al", 1.24, -1.73, 1.23], ["Al", -1.76, 1.24, 1.21], ["In", -1.79, -1.73, -1.7], ["P", -0.14, 2.51, 2.49], ["P", 2.51, -0.12, 2.51], ["P", 2.56, 2.57, -0.15], ["P", 2.55, -0.13, -3.07], ["P", -0.16, 2.57, -3.07], ["P", -0.12, -3.09, 2.58], ["P", -3.09, -0.13, 2.58], ["P", 2.58, -3.09, -0.14], ["P", -3.12, 2.6, -0.14], ["P", -0.1, -3.01, -3.0], ["P", -3.07, -0.07, -3.03], ["Al", 1.19, 1.21, 3.98]], "0": [["Al", 1.3, 1.32, -1.58], ["Al", 1.3, -1.62, 1.3], ["Al", -1.64, 1.3, 1.29], ["In", -1.58, -1.53, -1.52], ["P", 2.59, -0.06, 2.6], ["P", -0.08, 2.6, 2.59], ["P", 2.62, 2.63, -0.08], ["P", 2.63, -0.05, -2.99], ["P", -0.08, 2.65, -3.0], ["P", 2.65, -3.01, -0.06], ["P", -3.02, -0.05, 2.64], ["P", -0.06, -3.01, 2.66], ["P", -3.03, 2.66, -0.05], ["P", -0.05, -2.95, -2.94], ["P", -2.99, -0.03, -2.96], ["P", -2.99, -2.97, -0.02]], "-1": [["Al", -1.51, 1.33, 1.32], ["Al", 1.32, -1.52, 1.33], ["Al", 1.32, 1.34, -1.52], ["In", -1.45, -1.45, -1.46], ["P", 2.66, -0.04, 2.66], ["P", 2.67, 2.67, -0.05], ["P", -0.04, 2.67, 2.67], ["P", 2.66, -0.02, -2.96], ["P", -2.97, -0.01, 2.64], ["P", 2.66, -2.97, -0.02], ["P", -2.97, 2.67, -0.02], ["P", -0.02, -2.98, 2.66], ["P", -0.02, 2.67, -2.98], ["P", -2.94, -2.95, -0.05], ["P", -2.95, -0.04, -2.95], ["P", -0.04, -2.95, -2.95]]}}}, "notes": {"on all the methods": ["Charges from +3 to −1 were calculated, in a supercell of 48 atoms whose images lie 9.7 Å apart. There, at one mean-value k-point, away from Γ, VASP relaxed 55 defect structures with PBEsol, and then, with r²SCAN, the best at each charge that the defect held. A relaxation stops, often at its first step in the second functional, once it is predicted to gain under 4 meV more in the first or 8 meV in the second (16 after its first step), and that gain is counted. One that runs out of steps may have up to 50 meV left. The size correction (after Kumagai and Oba) uses a static permittivity of 10.2. Of the structures in PBEsol, 24 began from random distortions, at charges of +2, +1, 0 and −1. Where PBEsol left other forms near the best there, the lowest few were relaxed in r²SCAN too. Last, five in PBEsol began from the best structure of a nearby charge. That stage found no clearly lower state that is counted.", "Only the nearest neighbours are listed, so longer bonds may be left out.", "Every value leaves out spin–orbit coupling, which in r²SCAN narrows the host's gap by 0.04 eV (2%).", "The host was relaxed with its symmetry kept. On a coarser k-mesh that both codes took, VASP's gap with the supercell's PAW files differs from our DFT code's in HSE06 by +0.001 eV (+0.1%), and in DD-RSH-CAM by +0.004 eV (+0.1%).", "DD-RSH-CAM's share of exact exchange comes from the electronic permittivity in r²SCAN, and wasn't made self-consistent. Fitted to the screening in the random-phase approximation on r²SCAN's bands, its inverse range is 1.23 Å⁻¹.", "The search can still miss a lower structure. In 91 settled defects of a random sample, twelve further random starting structures at each charge that they held lowered the least energy at some Fermi level by over 0.1 eV in 11, in r²SCAN's first supercell. The median of those falls was 0.4 eV (17% of the gap), and the largest 1.9 eV. Counting unstable charges too, 27 of 424 states fell by over 0.1 eV. This record's values include no such further random structures.", "To scale any error here, 0.1 eV is 4.2% of this crystal's gap in HSE06. The tests and other runs of ours that the methods' notes cite mostly used earlier builds of the programs."], "on r²SCAN": ["Aligned by the mean electrostatic potential, HSE06's valence-band top lies 0.28 eV below r²SCAN's, and its conduction-band bottom 0.06 eV above r²SCAN's, whose gap is 2.06 eV with the supercell's settings. Unless it is said below, a deep level stays put while those edges move, so its depth changes by that edge's shift.", "With r²SCAN, VASP also relaxed the states that are stable or nearly so in a larger supercell, of 96 atoms whose images lie 13.7 Å apart, and corrected them likewise. That changed their energies by −0.21 eV at +2, −0.01 eV at +1, 0.00 eV at 0, −0.02 eV at 0 with the hole trapped and 0.00 eV at −1. The results include those changes, while the structures and the relaxation that follows a capture are the first cell's. Any other charge takes the change of the nearest one that was repeated without a trapped carrier. Counting from the valence-band top, the first cell alone gave (+1/0) at 0.27 eV; (0/−1) at 0.85 eV.", "At a charge of −1, it has 3 Al at 2.41 Å and 1 In at 2.52 Å, where P had 3 Al at 2.38 Å and 1 In at 2.52 Å. At a charge of 0, with one unpaired electron and 57% of the atoms' spin on one Ge and one In, it has 3 Al at 2.45 Å and 1 In at 2.68 Å, where P had 3 Al at 2.38 Å and 1 In at 2.52 Å. At a charge of +1, it has 3 Al at 2.46 Å and 1 In at 3.01 Å, where P had 3 Al at 2.38 Å and 1 In at 2.52 Å.", "At a charge of +3 it or the atoms near it can rearrange, but the best such structure that was found misses being stable by 0.37 eV where it comes nearest: it has 3 Al at 2.54 to 2.88 Å and 2 P at 2.67 to 2.73 Å, where P had 3 Al at 2.38 Å and 1 In at 2.52 Å (of which 1 In is now 3.85 Å away), and lies 1.0 Å off the site.", "These energies put the crystal 12 meV per atom above its competing phases of other formulas, which is within the functional's error, so it is taken as level with them, which narrows the chemical potentials' range or fixes them.", "At a charge of 0 the defect can capture an electron from the conduction-band bottom, which frees 1.55 eV. The atoms then move, by 1.8 amu^½ Å in mass-weighted distance, and give 0.27 eV to phonons, so the emission peaks at 1.28 eV. Of that relaxation, 0.06 eV is the correction for the cell's size, mostly for the ions' polarisation beyond it. The motion and its forces are only those within the cell. By the forces that set off that motion, the phonons' mean energy is 33 meV, and so the Huang–Rhys factor is 8.0. That makes the band 0.22 eV wide at half its height in the cold, and 0.29 eV at 300 K. The two states' parabolas cross 1.5 eV up, which is the classical barrier to capture without light. Any error in HSE06's gap passes into these energies. Stiff modes rule the phonons' mean energy, so the Huang–Rhys factor is a lower bound. In our tests of an earlier version of this method in GaN, emission peaks were 0.15 to 0.9 eV too low, or 4 to 26% of its gap.", "The spin isn't settled, since in the first supercell, with two unpaired electrons the charge of +1 lies only about 0.04 eV higher than with none.", "HSE06 often makes so wide a gap too narrow, by a few tenths of an eV or, in the widest, by over 2 eV, so levels may lie further from one edge or both than is given, and one just inside the true gap may be missed. The edges' error also passes into the formation energies of charged states, and of those with a shallow or localised carrier.", "The chemical potentials rest on energies at 0 K in r²SCAN, by our DFT code, of the elements, the host and any competing phases, each relaxed within its symmetry and searched for lower magnetic states in small cells. Those phases were picked from lists of known and predicted crystals by earlier calculations and learned potentials' estimates, so one may have been missed. Unmeasured cells that seem to be only the host with a little of the guest weren't counted."], "on HSE06": ["Our DFT code then relaxed the perfect cell and eight of the defect's structures in HSE06, on the same lattice. The perfect cell's atoms moved by up to 0.01 Å, which gained 0.00 eV, and the defect's structures were given the same moves beforehand. The valence-band top and the gap of 2.40 eV are HSE06's by our DFT code for the crystal's own cell, whose atoms were relaxed likewise, but on a k-mesh and with its symmetry kept. That hardly changed the gap.", "At each structure's end our DFT code searched for a lower electronic state, with the net spin free. The atoms were held in that search, so it can miss a state that is lower only once they have moved. For the states that count it found none more than 0.03 eV lower.", "With r²SCAN, VASP also relaxed the states that are stable or nearly so in a larger supercell, of 96 atoms whose images lie 13.7 Å apart, and corrected them likewise. That changed their energies by −0.21 eV at +2, −0.01 eV at +1, 0.00 eV at 0 and 0.00 eV at −1. HSE06 wasn't run in that cell, and its energies at those charges are given the same changes. Any other charge takes the change of the nearest one that was repeated without a trapped carrier. Where its own hole is spread and not trapped, that state takes the change of the one without it.", "As the Fermi level rises through the gap, the defect's charge goes from +1 to 0, then −1. (+1/0) lies 0.28 eV above the valence-band top and 2.12 eV below the conduction-band bottom. (0/−1) lies 0.77 eV above the valence-band top and 1.63 eV below the conduction-band bottom.", "Counting from the valence-band top, the study from r²SCAN's energies, in the same gap, has (+1/0) at 0.28 eV; (0/−1) at 0.85 eV.", "At a charge of −1, it has 3 Al at 2.41 Å and 1 In at 2.54 Å, where P had 3 Al at 2.38 Å and 1 In at 2.52 Å. At a charge of 0, with one unpaired electron and 54% of the atoms' spin on one Ge and one In, it has 3 Al at 2.45 Å and 1 In at 2.73 Å, where P had 3 Al at 2.38 Å and 1 In at 2.52 Å. At a charge of +1, it has 3 Al at 2.47 Å and 1 In at 3.12 Å, where P had 3 Al at 2.38 Å and 1 In at 2.52 Å, and lies 0.3 Å off the site.", "At a charge of +3 it can rearrange, but the best such structure that was found misses being stable by 0.31 eV where it comes nearest: it has 3 Al at 2.55 to 2.88 Å and 2 P at 2.65 to 2.71 Å, where P had 3 Al at 2.38 Å and 1 In at 2.52 Å (of which 1 In is now 3.92 Å away), and lies 1.1 Å off the site.", "The defect's own relaxation in HSE06 gained 0.02 eV at +3, 0.03 eV at +2, 0.03 eV at +1, 0.01 eV at 0 and 0.00 eV at −1.", "At a charge of 0 the defect can capture an electron from the conduction-band bottom, which frees 1.63 eV. The atoms then move, by 1.9 amu^½ Å in mass-weighted distance, and give 0.34 eV to phonons, so the emission peaks at 1.29 eV. Of that relaxation, 0.06 eV is the correction for the cell's size, mostly for the ions' polarisation beyond it. The motion and its forces are only those within the cell. By the forces that set off that motion, the phonons' mean energy is 31 meV, and so the Huang–Rhys factor is 11. That makes the band 0.24 eV wide at half its height in the cold, and 0.33 eV at 300 K. The two states' parabolas cross 1.2 eV up, which is the classical barrier to capture without light. Any error in HSE06's gap passes into these energies. Stiff modes rule the phonons' mean energy, so the Huang–Rhys factor is a lower bound. This hybrid's light, as it's calculated here, wasn't checked against measurement.", "HSE06 often makes so wide a gap too narrow, by a few tenths of an eV or, in the widest, by over 2 eV, so levels may lie further from one edge or both than is given, and one just inside the true gap may be missed."], "on DD-RSH-CAM": ["Our DFT code then relaxed the perfect cell and eight of the defect's structures in DD-RSH-CAM, on the same lattice. The perfect cell's atoms hardly moved. The valence-band top and the gap of 2.55 eV are DD-RSH-CAM's by our DFT code for the crystal's own cell, whose atoms were relaxed likewise, but on a k-mesh and with its symmetry kept. That hardly changed the gap. DD-RSH-CAM's share of exact exchange falls from 100% at short range to 13% at long range, which is the inverse of the crystal's electronic permittivity, and is half way between at 0.4 Å.", "At each structure's end our DFT code searched for a lower electronic state, with the net spin free. The atoms were held in that search, so it can miss a state that is lower only once they have moved. For the states that count it found none more than 0.03 eV lower.", "With r²SCAN, VASP also relaxed the states that are stable or nearly so in a larger supercell, of 96 atoms whose images lie 13.7 Å apart, and corrected them likewise. That changed their energies by −0.21 eV at +2, −0.01 eV at +1, 0.00 eV at 0 and 0.00 eV at −1. DD-RSH-CAM wasn't run in that cell, and its energies at those charges are given the same changes. Any other charge takes the change of the nearest one that was repeated without a trapped carrier. Where its own hole is spread and not trapped, that state takes the change of the one without it.", "As the Fermi level rises through the gap, the defect's charge goes from +1 to 0, then −1. (+1/0) lies 0.39 eV above the valence-band top and 2.16 eV below the conduction-band bottom. (0/−1) lies 0.89 eV above the valence-band top and 1.66 eV below the conduction-band bottom.", "Counting from the valence-band top, the study from r²SCAN's energies, in HSE06's gap of 2.4 eV, has (+1/0) at 0.28 eV; (0/−1) at 0.85 eV. That puts (+1/0) 2.12 eV and (0/−1) 1.55 eV below HSE06's conduction-band bottom.", "At a charge of −1, it has 3 Al at 2.42 Å and 1 In at 2.55 Å, where P had 3 Al at 2.38 Å and 1 In at 2.52 Å. At a charge of 0, with one unpaired electron and 54% of the atoms' spin on one Ge and one In, it has 3 Al at 2.46 Å and 1 In at 2.73 Å, where P had 3 Al at 2.38 Å and 1 In at 2.52 Å. At a charge of +1, it has 3 Al at 2.48 Å and 1 In at 3.11 Å, where P had 3 Al at 2.38 Å and 1 In at 2.52 Å, and lies 0.3 Å off the site.", "At a charge of +3 it can rearrange, but the best such structure that was found misses being stable by 0.08 eV where it comes nearest: it has 3 Al at 2.56 to 2.88 Å and 2 P at 2.64 to 2.70 Å, where P had 3 Al at 2.38 Å and 1 In at 2.52 Å (of which 1 In is now 3.89 Å away), and lies 1.0 Å off the site.", "The defect's own relaxation in DD-RSH-CAM gained 0.01 eV at +3, 0.02 eV at +2, 0.03 eV at +1, 0.01 eV at 0 and 0.00 eV at −1.", "At a charge of 0 the defect can capture an electron from the conduction-band bottom, which frees 1.66 eV. The atoms then move, by 1.9 amu^½ Å in mass-weighted distance, and give 0.33 eV to phonons, so the emission peaks at 1.33 eV. Of that relaxation, 0.06 eV is the correction for the cell's size, mostly for the ions' polarisation beyond it. The motion and its forces are only those within the cell. By the forces that set off that motion, the phonons' mean energy is 31 meV, and so the Huang–Rhys factor is 11. That makes the band 0.24 eV wide at half its height in the cold, and 0.33 eV at 300 K. The two states' parabolas cross 1.3 eV up, which is the classical barrier to capture without light. Any error in DD-RSH-CAM's gap passes into these energies. Stiff modes rule the phonons' mean energy, so the Huang–Rhys factor is a lower bound. This hybrid's light, as it's calculated here, wasn't checked against measurement."]}, "run_times": ["HSE06 single point, with a search for lower states, in our DFT code, 2 runs (48 atoms): 29 to 54 s each on 8 vCPUs (AMD EPYC).", "HSE06 relaxation, with a search for lower states, in our DFT code, 9 runs (48 atoms): 34 to 685 s each on 8 vCPUs (AMD EPYC, Intel Xeon).", "HSE06 band edges of the host in our DFT code, 2 runs (8 atoms): 5 to 9 s each on 16 vCPUs (AMD EPYC).", "HSE06 relaxation of the host's own cell in our DFT code (8 atoms): 13 s on 8 vCPUs (AMD EPYC).", "DD-RSH-CAM single point, with a search for lower states, in our DFT code, 2 runs (48 atoms): 34 to 67 s each on 8 vCPUs (AMD EPYC).", "DD-RSH-CAM relaxation, with a search for lower states, in our DFT code, 9 runs (48 atoms): 33 to 614 s each on 8 vCPUs (AMD EPYC, Intel Xeon).", "DD-RSH-CAM band edges of the host in our DFT code, 2 runs (8 atoms): 6 to 10 s each on 16 vCPUs (AMD EPYC).", "DD-RSH-CAM relaxation of the host's own cell in our DFT code (8 atoms): 36 s on 8 vCPUs (Intel Xeon).", "HSE06 single point of a reference in our DFT code, 2 runs (2 to 4 atoms): 9 to 16 s each on 8 vCPUs (AMD EPYC).", "r²SCAN single point, with a search for lower states, in our DFT code, 4 runs (48 atoms): 20 to 81 s each on 8 vCPUs (AMD EPYC, Intel Xeon).", "r²SCAN single point of a reference in our DFT code, 2 runs (2 to 4 atoms): 3 to 4 s each on 8 vCPUs (AMD EPYC).", "G₀W₀ of the host in our DFT code (8 atoms): 8 s on 16 vCPUs (Intel Xeon).", "G₀W₀ of a doped supercell in our DFT code, 2 runs (48 atoms): 27 to 42 s each on 16 vCPUs (AMD EPYC, Intel Xeon)."]}